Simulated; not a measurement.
{"material": "amorphous SiO₂/largely crystalline HfO₂ with an oxide layer of 50% Sr and 50% Zr, at 10.9×10¹⁴ cations/cm²", "family": "thinner and thicker dipole layers between amorphous silica and largely crystalline hafnia", "design": {"dopant": "Zr", "codopant": "Sr", "share": 50, "cations": 12}, "added_cations_1e14_per_cm2": {"Sr": 5.44, "Zr": 5.44}, "method": "Learned potentials made this structure. NEP89 quenched the two films, and PET-MAD relaxed them, and then, with every mass set to 25 u, melted the middle of the stack at 5000 K, held it at 3200 K for 4.5 ps, cooled it to 1400 K in 9 ps and then to 100 K, and relaxed it. r²SCAN at 500 eV (PAW, Γ point, dipole correction) then relaxed it for up to 12 steps, towards 0.12 eV/Å. Atoms tagged 0 stayed where the potentials put them, and those tagged 2 moved as one body. The undoped stacks' and crystalline oxides' values were calculated beforehand in the DFT code, with the same PAW files. A threshold shift is the vacuum step of a blank, which is the same stack with a layer of HfO₂, less this stack's. The blank's layer has as many cations as this one. What HSE06 adds to the blank is taken from a blank with eight. No cell was tested for whether bonds still join the silica to the hafnia.", "check_against_measurements": "At this dose the method failed its check. With La, Al and Y, mean shifts from the blank were 0.37 V off, where predicting no shift gives 0.29, though the three came out in the measured order. From the stack with no layer, which wasn't the check's zero, they were 0.20 V off. The measured values were interpolated or scaled from other doses, and the other elements and quantities are unchecked at this one. Measured with Sr alone, in other stacks: the most negative of five caps of unknown dose (Kirsch et al., Applied Physics Letters, 2008), whose shifts were 0.25 to 0.6 V in size (Sivasubramani et al., VLSI Symposium 2007). No measured shift was compared for Zr.", "limits": "There is no silicon channel, gate metal or fixed charge, and the layer was put at the interface by hand. The potentials have no explicit long-range electrostatics. PET-MAD's energies favour large dipoles more than r²SCAN's do, so it probably exaggerates differences between layers. The slab's free faces can set its gap. The melt's height is fixed by an assumed volume for each oxide, which the added thickness mostly repeats.", "note": "This is one small glass. Its step scatters from glass to glass by 0.6 to 1.2 V, depending on the layer, so only the mean of many is a prediction. A state's shares are as the DFT code divides it among the atoms, and another division would give other shares.", "zero_of_the_shifts": "The blank only adds HfO₂ to HfO₂, which should shift nothing, yet its vacuum step lies 0.41 ± 0.05 V from that of the stack with no layer, for an unknown cause. So the zero of these shifts is unsure by about that much, and those from the blank were mostly more negative than the measured ones.", "threshold_shift_of_all_cells_V": {"mean": -0.906, "standard_error": 0.074, "cells": 127, "mean_from_the_stack_with_no_layer": -0.501}, "r2SCAN": {"vacuum_step_hafnia_less_silica_eV": -0.067, "slab_gap_eV": 3.406, "highest_filled_state_shares": {"O": 0.95, "Si": 0.0, "Hf": 0.05, "Zr": 0.0, "Sr": 0.0}, "lowest_empty_state_shares": {"O": 0.49, "Si": 0.03, "Hf": 0.06, "Zr": 0.37, "Sr": 0.04}, "threshold_shift_V": -1.764, "largest_force_left_eV_per_angstrom": 0.096, "dopants": {"Sr": {"effective_coordination_number": 6.15, "oxygen_bond_angstrom": 2.568, "share_of_its_oxygens_on_Si": 0.33, "share_of_its_oxygens_on_Hf": 0.59}, "Zr": {"effective_coordination_number": 4.84, "oxygen_bond_angstrom": 2.048, "share_of_its_oxygens_on_Si": 0.36, "share_of_its_oxygens_on_Hf": 0.48}}, "Si_O_Si_bridges": 42, "oxygens_on_one_Si": 12, "O_O_bonds": 0}, "structure_from_the_learned_potentials": {"cell_angstrom": [10.5, 10.5, 31.0], "elements": "O Si O Si O O O Si Si Si Si O O O O O O O Si O O O O O O O O Si Si O O O Si Si Si Si O O O O O Si O Si Si O O Si O O O Si Si Si O O Si O O O O O O O O O O Si Si O O Si O O O Hf Hf O O O O Hf Hf O O Hf O O O Hf Hf O Hf O O O O O O Hf Hf Hf O Hf Hf O O O O O O O O O Hf Hf Hf O O O O Hf Hf O O O Hf O O Hf O Hf Hf O Hf O O O O Hf O O O O O Zr O Zr Sr O O O O O Sr Zr O Sr Zr O O Sr Sr Sr O O O Zr O O Zr O O O", "tags": "000111001000100001110011001000101100001100001110000111111100111110111110122111221122221221111121112222111211111111122221222222111121212122122222111111111111111111111111111111", "positions_angstrom": [[5.39, 8.342, 6.026], [2.246, 3.444, 6.11], [2.34, 6.485, 8.094], [1.406, 8.466, 11.871], [8.964, 5.631, 10.681], [5.185, 1.324, 16.892], [1.194, 2.421, 5.392], [0.856, 8.887, 6.608], [8.99, 4.276, 9.668], [4.861, 2.137, 6.724], [2.404, 6.354, 6.465], [0.125, 1.775, 7.717], [9.446, 8.712, 10.504], [1.341, 10.381, 6.171], [5.27, 7.155, 8.342], [6.27, 3.005, 6.736], [5.158, 4.375, 8.585], [3.859, 3.346, 10.53], [1.305, 1.121, 11.48], [5.22, 8.864, 13.26], [3.773, 2.955, 5.817], [7.704, 4.504, 8.62], [2.682, 6.67, 17.925], [6.8, 6.938, 12.372], [3.962, 6.274, 6.096], [1.108, 8.76, 8.206], [2.223, 7.922, 10.524], [6.443, 4.4, 7.589], [5.823, 9.786, 6.64], [7.312, 9.922, 6.051], [7.89, 0.33, 10.589], [1.628, 7.661, 5.87], [7.284, 6.038, 13.686], [7.474, 1.871, 10.947], [0.986, 2.712, 8.697], [5.941, 8.342, 9.197], [6.418, 5.698, 6.597], [5.719, 9.681, 8.268], [1.074, 10.018, 11.474], [6.246, 9.681, 15.614], [4.353, 1.982, 8.276], [0.433, 1.247, 6.214], [5.031, 0.62, 6.166], [8.786, 10.09, 6.604], [9.759, 7.098, 10.606], [5.298, 8.359, 10.667], [4.209, 6.562, 12.412], [1.553, 7.498, 9.108], [9.752, 8.802, 6.34], [9.444, 0.815, 5.752], [1.853, 4.984, 5.775], [3.228, 3.042, 11.962], [7.477, 2.968, 13.812], [5.348, 7.699, 12.158], [6.446, 6.642, 14.946], [0.271, 1.843, 12.484], [6.6, 2.078, 16.703], [6.183, 2.292, 10.091], [0.121, 3.906, 9.345], [8.699, 10.322, 8.219], [7.523, 8.273, 9.302], [8.823, 6.332, 13.948], [6.935, 4.456, 13.435], [0.161, 6.718, 9.341], [1.364, 1.759, 9.968], [2.088, 3.343, 7.709], [9.042, 3.057, 14.152], [8.409, 9.614, 9.634], [4.896, 2.991, 9.402], [8.604, 3.004, 10.616], [7.177, 1.949, 12.546], [5.295, 6.881, 6.74], [8.761, 10.494, 21.477], [7.74, 0.541, 25.604], [7.412, 9.291, 23.79], [7.453, 4.168, 19.247], [1.539, 9.51, 15.175], [1.609, 5.026, 14.559], [10.181, 0.546, 25.553], [4.883, 9.297, 23.594], [0.001, 2.155, 16.619], [2.016, 0.09, 18.868], [1.049, 4.041, 24.079], [2.489, 4.04, 25.605], [4.93, 7.545, 25.552], [8.886, 5.791, 25.179], [3.476, 1.484, 20.884], [7.74, 4.041, 25.608], [2.162, 2.291, 23.791], [5.234, 2.334, 21.412], [0.4, 3.483, 18.117], [6.635, 2.496, 20.023], [9.716, 6.196, 21.53], [6.03, 0.441, 21.951], [2.49, 0.54, 25.605], [5.869, 5.376, 19.627], [3.767, 6.238, 15.335], [1.719, 8.904, 19.948], [7.412, 2.292, 23.792], [3.634, 5.79, 25.18], [3.635, 9.289, 25.179], [6.299, 4.042, 24.08], [10.361, 6.766, 19.52], [5.14, 5.779, 21.414], [10.466, 9.427, 21.27], [2.162, 9.291, 23.791], [6.731, 9.497, 19.425], [6.104, 7.591, 21.926], [1.931, 8.492, 13.376], [0.871, 7.481, 21.902], [1.656, 4.641, 19.464], [10.263, 10.445, 19.306], [9.954, 10.406, 15.046], [9.292, 3.155, 19.033], [2.184, 3.153, 20.814], [1.048, 0.541, 24.08], [8.886, 2.291, 25.181], [10.181, 4.046, 25.549], [10.135, 2.298, 23.595], [8.51, 4.835, 20.874], [7.74, 7.541, 25.605], [1.05, 7.541, 24.077], [8.885, 9.291, 25.18], [2.49, 7.539, 25.603], [10.134, 9.3, 23.593], [10.133, 5.8, 23.594], [9.538, 6.87, 17.718], [8.781, 7.912, 21.405], [1.052, 0.414, 21.938], [1.988, 6.768, 19.757], [2.162, 5.79, 23.791], [7.209, 9.3, 21.291], [6.299, 7.541, 24.079], [1.92, 0.931, 14.614], [6.299, 0.54, 24.079], [3.858, 4.055, 21.218], [7.412, 5.79, 23.793], [10.181, 7.546, 25.55], [3.558, 6.903, 20.896], [3.635, 2.29, 25.181], [4.884, 2.297, 23.596], [4.93, 4.045, 25.552], [4.93, 0.542, 25.551], [4.883, 5.8, 23.595], [2.139, 4.225, 12.138], [9.582, 0.116, 17.48], [0.787, 3.992, 21.951], [3.374, 5.2, 13.583], [8.319, 8.668, 14.735], [6.698, 3.535, 17.363], [2.828, 1.468, 12.036], [8.916, 8.734, 17.207], [1.183, 10.176, 17.132], [3.912, 10.136, 18.727], [4.513, 0.864, 14.418], [5.682, 9.909, 17.777], [0.258, 5.272, 17.084], [10.351, 4.765, 12.86], [5.008, 8.157, 15.273], [5.28, 8.017, 17.279], [6.194, 4.071, 22.076], [9.063, 2.354, 21.463], [5.386, 5.692, 17.32], [3.693, 9.471, 21.506], [0.572, 7.748, 15.904], [1.582, 2.1, 19.071], [3.41, 9.325, 15.599], [0.094, 1.706, 14.604], [0.206, 7.266, 11.939], [7.992, 5.828, 17.952], [1.81, 6.272, 16.16], [7.732, 1.005, 17.228], [4.197, 3.34, 13.26], [6.66, 2.284, 15.034]]}, "structure_after_r2SCAN": {"cell_angstrom": [10.5, 10.5, 31.0], "elements": "O Si O Si O O O Si Si Si Si O O O O O O O Si O O O O O O O O Si Si O O O Si Si Si Si O O O O O Si O Si Si O O Si O O O Si Si Si O O Si O O O O O O O O O O Si Si O O Si O O O Hf Hf O O O O Hf Hf O O Hf O O O Hf Hf O Hf O O O O O O Hf Hf Hf O Hf Hf O O O O O O O O O Hf Hf Hf O O O O Hf Hf O O O Hf O O Hf O Hf Hf O Hf O O O O Hf O O O O O Zr O Zr Sr O O O O O Sr Zr O Sr Zr O O Sr Sr Sr O O O Zr O O Zr O O O", "tags": "000111001000100001110011001000101100001100001110000111111100111110111110122111221122221221111121112222111211111111122221222222111121212122122222111111111111111111111111111111", "positions_angstrom": [[5.39, 8.342, 6.026], [2.246, 3.444, 6.11], [2.34, 6.485, 8.094], [1.424, 8.482, 11.854], [8.981, 5.615, 10.679], [5.246, 1.231, 16.876], [1.194, 2.421, 5.392], [0.856, 8.887, 6.608], [8.992, 4.271, 9.667], [4.861, 2.137, 6.724], [2.404, 6.354, 6.465], [0.125, 1.775, 7.717], [9.437, 8.672, 10.506], [1.341, 10.381, 6.171], [5.27, 7.155, 8.342], [6.27, 3.005, 6.736], [5.158, 4.375, 8.585], [3.993, 3.294, 10.603], [1.328, 1.109, 11.46], [5.242, 8.811, 13.242], [3.773, 2.955, 5.817], [7.704, 4.504, 8.62], [2.702, 6.568, 17.946], [6.71, 6.811, 12.25], [3.962, 6.274, 6.096], [1.108, 8.76, 8.206], [2.238, 7.93, 10.506], [6.443, 4.4, 7.589], [5.823, 9.786, 6.64], [7.312, 9.922, 6.051], [7.941, 0.309, 10.601], [1.628, 7.661, 5.87], [7.28, 5.99, 13.572], [7.505, 1.853, 10.923], [0.986, 2.712, 8.697], [5.941, 8.342, 9.197], [6.418, 5.698, 6.597], [5.719, 9.681, 8.268], [1.058, 10.014, 11.402], [6.299, 9.588, 15.599], [4.353, 1.982, 8.276], [0.433, 1.247, 6.214], [5.031, 0.62, 6.166], [8.786, 10.09, 6.604], [9.785, 7.072, 10.622], [5.274, 8.36, 10.65], [4.12, 6.564, 12.404], [1.553, 7.498, 9.108], [9.752, 8.802, 6.34], [9.444, 0.815, 5.752], [1.853, 4.984, 5.775], [3.286, 2.973, 11.998], [7.493, 2.923, 13.786], [5.3, 7.656, 12.127], [6.498, 6.595, 14.864], [0.307, 1.832, 12.467], [6.662, 1.979, 16.683], [6.266, 2.242, 9.98], [0.121, 3.906, 9.345], [8.699, 10.322, 8.219], [7.522, 8.271, 9.278], [8.826, 6.309, 13.747], [6.93, 4.398, 13.4], [0.168, 6.709, 9.336], [1.399, 1.768, 9.952], [2.088, 3.343, 7.709], [9.061, 3.02, 14.099], [8.424, 9.594, 9.634], [4.944, 2.97, 9.4], [8.628, 2.994, 10.61], [7.16, 1.93, 12.504], [5.295, 6.881, 6.74], [8.773, 10.285, 21.474], [7.75, 0.323, 25.606], [7.422, 9.073, 23.793], [7.455, 3.992, 19.278], [1.584, 9.5, 15.209], [1.639, 4.986, 14.554], [10.191, 0.328, 25.556], [4.893, 9.079, 23.597], [0.035, 2.11, 16.588], [2.083, -0.004, 18.947], [1.06, 3.823, 24.082], [2.499, 3.822, 25.608], [4.94, 7.328, 25.555], [8.896, 5.573, 25.182], [3.455, 1.288, 20.799], [7.75, 3.823, 25.61], [2.173, 2.073, 23.794], [5.232, 2.125, 21.397], [0.415, 3.405, 18.108], [6.629, 2.31, 19.994], [9.726, 5.998, 21.558], [6.029, 0.237, 21.937], [2.5, 0.322, 25.608], [5.873, 5.202, 19.629], [3.808, 6.158, 15.35], [1.756, 8.758, 19.952], [7.422, 2.074, 23.795], [3.644, 5.572, 25.183], [3.645, 9.072, 25.182], [6.31, 3.824, 24.083], [10.36, 6.636, 19.547], [5.152, 5.576, 21.43], [10.477, 9.226, 21.279], [2.172, 9.073, 23.794], [6.763, 9.331, 19.427], [6.111, 7.387, 21.921], [1.94, 8.556, 13.352], [0.903, 7.261, 21.884], [1.662, 4.53, 19.477], [10.294, 10.324, 19.339], [10.002, 10.349, 15.043], [9.311, 3.006, 18.987], [2.193, 3.004, 20.784], [1.059, 0.323, 24.082], [8.896, 2.074, 25.184], [10.191, 3.828, 25.552], [10.145, 2.08, 23.598], [8.551, 4.626, 20.876], [7.751, 7.323, 25.607], [1.06, 7.323, 24.08], [8.895, 9.073, 25.182], [2.5, 7.322, 25.606], [10.144, 9.082, 23.596], [10.143, 5.582, 23.597], [9.533, 6.766, 17.773], [8.789, 7.707, 21.449], [1.07, 0.2, 21.936], [1.999, 6.648, 19.786], [2.172, 5.572, 23.793], [7.221, 9.099, 21.3], [6.309, 7.323, 24.082], [1.955, 0.92, 14.63], [6.309, 0.322, 24.081], [3.878, 3.856, 21.218], [7.422, 5.572, 23.796], [10.191, 7.328, 25.553], [3.577, 6.712, 20.907], [3.645, 2.072, 25.184], [4.895, 2.079, 23.599], [4.94, 3.827, 25.555], [4.941, 0.325, 25.554], [4.893, 5.582, 23.598], [2.199, 4.157, 12.134], [9.652, 0.042, 17.514], [0.797, 3.782, 21.943], [3.407, 5.147, 13.605], [8.395, 8.57, 14.798], [6.756, 3.433, 17.349], [2.862, 1.407, 12.008], [8.984, 8.656, 17.23], [1.256, 10.148, 17.172], [3.948, 10.001, 18.663], [4.559, 0.781, 14.433], [5.735, 9.802, 17.782], [0.267, 5.223, 17.081], [10.402, 4.699, 12.832], [5.047, 8.081, 15.257], [5.336, 7.917, 17.246], [6.209, 3.851, 22.064], [9.106, 2.138, 21.449], [5.464, 5.602, 17.331], [3.72, 9.249, 21.534], [0.638, 7.724, 15.876], [1.576, 2.002, 19.031], [3.46, 9.262, 15.578], [0.115, 1.657, 14.606], [0.256, 7.251, 11.927], [7.997, 5.731, 18.002], [1.838, 6.233, 16.183], [7.791, 0.909, 17.207], [4.216, 3.259, 13.322], [6.708, 2.212, 15.013]]}, "run_times": ["melt and quench of 2 cells with the learned potential PET-MAD, 64 runs (174 atoms): 2,868 to 5,263 s each on 4 vCPUs (AMD EPYC, Intel Xeon).", "r²SCAN relaxation, 127 runs (174 atoms): 126 to 1,047 s each on 16 vCPUs (AMD EPYC, Intel Xeon).", "HSE06 single point, 4 runs (174 atoms): 421 to 773 s each on 16 vCPUs (AMD EPYC)."]}